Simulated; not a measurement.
{"formula": "CaSe", "space_group": "Fm-3m", "property": "relaxed structure and ground state", "method": {"name": "r²SCAN0", "program": "dft", "in_general": "The crystal is relaxed with density functional theory in a plane-wave PAW code, using r²SCAN0, a hybrid of r²SCAN with a quarter of exact exchange, with spin. DFT starts from a learned potential's guess (PET-MAD or PET-OMat) where that lies near the starting structure, and from the starting structure too where the guess goes far. A few collinear magnetic orders are tried wherever a moment survives, and the relaxation keeps the starting symmetry unless such an order lowers it. All this is at 0 K, for perfectly ordered crystals, without zero-point energy, spin–orbit coupling, a Hubbard U or long-range dispersion forces. Here r²SCAN relaxes each crystal first and searches its magnetic orders. r²SCAN0 then relaxes it again on a coarser k-mesh, and its energy is corrected to the usual mesh by the change that r²SCAN shows between the two. In HSE06, where we tested it, that leaves an error of about 2 meV per atom in an insulator, and up to 20 in a metal. Where both functionals give a crystal no moments and a gap of over 0.15 eV, and r²SCAN shows that the coarser mesh displaces its structure, that is corrected in the same way."}, "structure": {"cell": {"a": 5.935}, "sites": [["Ca", "4a", 0, 0, 0], ["Se", "4b", 0.5, 0.5, 0.5]], "relaxed_in": "r²SCAN0", "starting_structure": "a measured one from the Crystallography Open Database", "before_relaxation": {"space_group": "Fm-3m", "cell": {"a": 5.91}, "sites": [["Ca", "4a", 0, 0, 0], ["Se", "4b", 0.5, 0.5, 0.5]]}}, "values": {"volume_Å3_per_atom": 26.13, "density_g_per_cm3": 3.78, "formation_energy_eV_per_atom": -2.418, "band_gap_eV": 3.97, "least_direct_gap_eV": 5.04, "magnetic_order": "none"}, "measured": ["Measured at an unlisted temperature: a = 5.910 Å (Wyckoff, Crystal Structures, volume 1, 1963; COD 9008607). That cell is probably in the old kX units, and so may be 0.2% too short. The relaxed volume is 1.3% larger."], "notes_on_the_results": {"notes": ["Relaxed CaSe: space group Fm-3m, 2 atoms in the primitive cell, 26.13 Å³ per atom, 3.78 g/cm³", "Neighbours: Ca has 6 Se at 2.97 Å [CaSe₆ octahedron]. Se has 6 Ca at 2.97 Å.", "Formation energy: −2.418 eV per atom, from fcc Ca (space group Fm-3m) and trigonal Se (space group P3_121).", "Magnetism: no moments.", "r²SCAN had relaxed the crystal to 26.13 Å³ per atom.", "Band gap (r²SCAN0): 3.97 eV, indirect, from Γ to X. The least direct gap is 5.04 eV, at X. On this structure r²SCAN's gap is 2.52 eV, and its least direct gap is 3.46 eV."]}, "run_times": {"this_calculation": ["The learned potential PET-MAD, first guess at the structure, which DFT may not use (2 atoms): 12 s on 4 vCPUs (Intel Xeon).", "r²SCAN single point, 3 runs (2 atoms): from 1 s (5×5×5 k-mesh) to 4 s (6×6×6 k-mesh, spin-polarised) on 4 vCPUs, summing to 7 s.", "r²SCAN relaxation (2 atoms, 6×6×6 k-mesh, 4 steps): 8 s on 4 vCPUs (Intel Xeon).", "r²SCAN0 relaxation (2 atoms, 5×5×5 k-mesh, 2 steps): 5 s on 16 vCPUs (Intel Xeon).", "r²SCAN single point with band energies, 2 runs (2 atoms, 6×6×6 k-mesh): 1 s (bands at 46 k-points) and 1 s (bands at 6 k-points) on 4 vCPUs (Intel Xeon).", "r²SCAN0 single point (2 atoms, 6×6×6 k-mesh): 10 s on 16 vCPUs (Intel Xeon).", "Together these used 5.9 vCPU-minutes."]}}